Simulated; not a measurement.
{"formula": "NaLiFe2P2", "space_group": "P4mm", "property": "magnetic ordering temperature, exchange couplings and magnons", "method": {"name": "r²SCAN linear response, with a classical Monte Carlo", "program": "The DFT code and UppASD 6.0.2"}, "notes": ["The spins are turned slightly, with all the electrons free to relax, and the energy is mapped on E = −Σ J e·e over pairs of unit vectors, so a positive J favours parallel spins.", "The Curie–Weiss temperature is much rougher than an ordering temperature, and can have the wrong sign where couplings compete.", "A coupling's neighbours are the number of such pairs that an atom of its first site has, on average.", "The remaining notes are on the crystal's structure and ground state.", "r²SCAN puts the magnetic metals Cr, Fe and Co too low in energy beside many of their compounds, so one that has been made can seem unstable, most of all where that element is among its competing phases.", "In square sheets of Fe in tetrahedra, r²SCAN gives moments that are too large, and often a gap. Real crystals with such sheets are mostly metals, with smaller moments or, as in FeSe and LiFeAs, no magnetic order.", "r²SCAN can give a metal moments that are too large, or that the real one lacks, and can choose the wrong order."], "caution": "Some of these results are doubtful; see the notes after them.", "structure": {"cell": {"a": 3.826, "c": 6.508}, "sites": [["Na", "1a", 0, 0, 0], ["Li", "1b", 0.5, 0.5, 0.3141], ["Fe", "2c", 0.5, 0, 0.6311], ["P", "1a", 0, 0, 0.4305], ["P", "1b", 0.5, 0.5, 0.8326]], "relaxed_in": "r²SCAN", "starting_structure": "a calculated one from the Open Quantum Materials Database"}, "values": {"neel_temperature_K": 191, "mean_field_temperature_K": 466, "curie_weiss_temperature_K": -1270, "model_keeps_the_order": true, "magnon_bandwidth_meV": 372, "fastest_magnon_speed_km_per_s": 120, "slowest_magnon_speed_km_per_s": 9.5, "mean_spins_with_what_they_induce_μB": {"Fe": 2.7}, "chief_couplings": [{"pair": "Fe–Fe", "distance_Å": 2.71, "neighbours": 2, "spins": "opposed", "J_meV": -114.3}, {"pair": "Fe–Fe", "distance_Å": 2.71, "neighbours": 2, "spins": "parallel", "J_meV": 25.5}, {"pair": "Fe–Fe", "distance_Å": 3.83, "neighbours": 4, "spins": "opposed", "J_meV": -32.8}, {"pair": "Fe–Fe", "distance_Å": 5.41, "neighbours": 2, "spins": "parallel", "J_meV": -6.7}, {"pair": "Fe–Fe", "distance_Å": 5.41, "neighbours": 2, "spins": "parallel", "J_meV": -1.0}, {"pair": "Fe–Fe", "distance_Å": 6.05, "neighbours": 4, "spins": "opposed", "J_meV": -5.3}, {"pair": "Fe–Fe", "distance_Å": 6.05, "neighbours": 4, "spins": "parallel", "J_meV": 2.3}, {"pair": "Fe–Fe", "distance_Å": 8.89, "neighbours": 16, "spins": "half opposed", "J_meV": {"from": -0.1, "to": 0.5}}]}, "ground_state": {"method": "r²SCAN", "program": "dft", "energy_above_hull_meV_per_atom": 19, "magnetic_order": "antiferromagnetic"}, "notes_on_the_results": {"notes": ["In this calculation it is a metal.", "All of one atom's couplings add up to: Fe +435 meV. In such a sum each counts as positive where it favours this order. The model fades them out between 12 and 24 Å, and each sum is of the faded ones, though the chief couplings are given whole. Pairs that the crystal's symmetry relates have different couplings in this order, which no Heisenberg model on a rigid lattice would give. One cause may be that the order strains the cell, so that the pairs' lengths differ from those listed by up to 0.08 Å. The couplings are therefore averaged for all but the magnons, and then add up to: Fe +120 meV. In the model, parallel spins lie 224 meV per spin above this order, with the structure held.", "In the model this order is stable against every small turn, so no spiral, canting or other order lies lower.", "In one direction its order has next to no stiffness, since its layers or chains are hardly coupled or since couplings cancel, and a lone layer or chain of such spins never quite orders. So the Monte Carlo's figure is only an estimate: the temperature at which the order spreads across the finite sample that was simulated, or across one of its layers. Whether and where the real crystal orders would depend on its anisotropy and on quantum fluctuations, which are left out. Couplings that oppose this order cancel 50% of those that favour it. The Monte Carlo's figure is sensitive to errors in that share.", "The magnons are from linear spin-wave theory without anisotropy. The higher magnons would be broadened by the electrons' spin flips.", "The response is on a k-mesh of 512 points, with a smearing of 0.1 eV.", "A metal's distant couplings converge slowly. In our test on 142 metals of up to 16 atoms, by the force theorem, a k-mesh 1.5 times as fine, with the couplings faded out by 36 Å, changed the mean-field temperature by a median 1%. It changed those stiffnesses and magnon speeds that we would give as values by a median 3%, and one in ten by over 14%, and it reversed the order's stability against small turns in 9 of the metals.", "The remaining notes are on the crystal's structure and ground state.", "In its magnetic order, a distortion strains the crystal by up to 1.4%, which is averaged out in the structure that is given."]}, "run_times": {"this_property": ["r²SCAN single point (12 atoms, 75 k-points, spin-polarised, light settings): 14 s on 4 vCPUs (Intel Xeon).", "r²SCAN single point with exchange couplings (12 atoms, 512 k-points, spin-polarised): 11 min on 8 vCPUs (Intel Xeon).", "UppASD, classical Heisenberg Monte Carlo temperature scan with the model's ground state and spin waves (4 spins and 2,456 couplings per cell, supercells of some thousands of spins): 9.8 min on 2 vCPUs (AMD EPYC).", "Together these used 1.8 vCPU-hours."]}}